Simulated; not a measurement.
{"formula": "NaLiPu2Br8", "space_group": "P2/m", "property": "band gap", "method": {"name": "HSE06, without phonons or spin–orbit coupling", "program": "dft", "known_error": "We have no test on such magnets, and in our tests on four magnetic dioxides of actinides HSE06 missed the measured gap by 0.3 eV on average."}, "notes": ["Whether the gap is direct is judged in the zone of the magnetic cell, which is twice as large as the crystal's primitive cell and folds its bands.", "Spin–orbit coupling, which is left out, splits a partly filled f shell, and may change this gap markedly.", "The remaining notes are on the crystal's structure and ground state.", "A partly filled 5f shell has several states in r²SCAN, and a calculation can end in one that is up to 0.1 eV per atom above the lowest, with another gap and another ranking of the magnetic orders.", "r²SCAN puts the filled 5f levels of plutonium too high and the empty ones too low, so the real gap may be much wider than r²SCAN's, as it was by 1.5 to 2 eV in our tests of three dioxides.", "r²SCAN+rVV10 can choose the wrong magnetic order, or give one to a crystal that really has none."], "caution": "The crystal's structure or ground state is in some doubt; see the notes after the results.", "structure": {"cell": {"a": 6.45, "b": 8.696, "c": 6.773, "beta": 92.52}, "sites": [["Na", "1a", 0, 0, 0], ["Li", "1b", 0, 0.5, 0], ["Pu", "2l", 0.5, 0.254, 0.5], ["Br", "2m", 0.2633, 0, 0.6544], ["Br", "2n", 0.2571, 0.5, 0.6628], ["Br", "4o", 0.2328, 0.264, 0.1593]], "relaxed_in": "r²SCAN+rVV10", "starting_structure": "a calculated one from the Alexandria database"}, "values": {"band_gap_eV": 3.44, "gap_type": "direct", "least_direct_gap_eV": 3.44, "band_gap_with_spin_orbit_eV": null}, "ground_state": {"method": "r²SCAN+rVV10", "program": "dft", "energy_above_hull_meV_per_atom": 51, "band_gap_eV": 1.06, "band_gap_with_spin_orbit_eV": 0.88, "magnetic_order": "antiferromagnetic"}, "notes_on_the_results": {"notes": ["HSE06 with spin–orbit coupling isn't set up here for magnets. The change that the coupling makes in r²SCAN+rVV10 would leave a gap of 3.26 eV, but what it does to this partly filled shell there needn't hold in HSE06.", "The remaining notes are on the crystal's structure and ground state.", "The ground state's moments on plutonium are the spins alone, without the orbital moments that spin–orbit coupling brings. The real moments on plutonium, and their order, may be quite different, or they may vanish."]}, "run_times": {"this_property": ["HSE06 single point with band energies, 2 runs (24 atoms, 12 k-points, bands at 6 k-points, spin-polarised): 11 to 42 min each on 32 vCPUs (Intel Xeon).", "PBEsol+U single point, 2 runs (24 atoms, 4 k-points, spin-polarised): 21 to 42 s each on 4 vCPUs (Intel Xeon).", "PBEsol+U search for the lowest filling of the orbitals (24 atoms, 4 k-points, spin-polarised, light settings): 6.0 min on 4 vCPUs (Intel Xeon).", "Together these used 29 vCPU-hours."]}}